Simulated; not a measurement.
{"series": "Core levels after adsorption of the compounds MEt3 on amorphous InGaZnO₄ with 6.9 OH per nm²", "what_changes": "the central atom M", "about": "These values are gathered from the members' own records, and the series may have further members that aren't given here. A pair of members is compared in the methods that have both. The methods disagree on it if two put it in opposite orders, each by more than any stated margin, and it's otherwise too close to tell if one is within that margin. Signs are counted likewise. A percentage is null where the mean size is within the margin. Agreement between methods doesn't show that they're right.", "quantities": [{"quantity": "shift of the named atom's line from the free molecule's, in eV", "methods_and_checks": ["Plane-wave PAW DFT in VASP 6.6.1, as the difference of total energies with and without a core hole, corrected on a surface for the hole's periodic images. Each functional takes the same structure, which r²SCAN+rVV10 in our DFT code relaxed, mostly from a learned potential's proposal. Each element's binding energies are tied to one measured line, so the functionals' agreement on their size shows little, and it's their changes between members that test them. The runs have a frozen core, and on our test molecules r²SCAN's 2p shifts of Al, Si, P and S were on average 6 to 7% larger than all-electron PySCF's, by up to 0.6 eV, and some metals' were off by as large a share or more. A small shift whose initial- and final-state parts nearly cancel can be off by a larger one. A member with unlike atoms of an element gives the sort that its note names. Unless the quantity names an element, that atom can be of another element from one member to the next, as the one that binds comes first. Outside metals each face has its own zero, its vacuum level, so a change of binding energy between faces includes that of their potentials, and spectra wouldn't show it as it stands. Members can differ in their site and coverage, and their own records have the known errors."], "members": [{"member": "AlEt3", "note": "2p3/2 of Al in AlEt3, bonded to 3 C, and to O of the surface; counted from free AlEt3's Al bonded to 3 C; its sort is unchecked against measurements", "r²SCAN": -2.15, "HSE06": -2.15, "PBEsol": -2.25}, {"member": "GaEt3", "note": "2p3/2 of Ga in GaEt3, bonded to 3 C, and to O of the surface; counted from free GaEt3's Ga bonded to 3 C; its sort is unchecked against measurements", "r²SCAN": -1.96, "HSE06": -1.92, "PBEsol": -2.03}, {"member": "InEt3", "note": "3d5/2 of In in InEt3, bonded to 3 C, and to O of the surface; counted from free InEt3's In bonded to 3 C; its sort is unchecked against measurements", "r²SCAN": -1.77, "HSE06": -1.73, "PBEsol": -1.85}], "agreement": {"margin": 0.1, "all methods": {"on_each_member's_sign": {"agree": 3, "disagree": 0}, "on_each_pair's_order": {"agree": 3, "disagree": 0}}, "HSE06 against r²SCAN": {"on_each_member's_sign": {"agree": 3, "disagree": 0}, "on_each_pair's_order": {"agree": 3, "disagree": 0}, "mean_difference": 0.0267, "mean_absolute_difference_as_percent_of_the_mean_size": 1.4, "mean_absolute_difference_in_changes_between_members_as_percent_of_their_mean_size": 10.5}, "PBEsol against r²SCAN": {"on_each_member's_sign": {"agree": 3, "disagree": 0}, "on_each_pair's_order": {"agree": 3, "disagree": 0}, "mean_difference": -0.0833, "mean_absolute_difference_as_percent_of_the_mean_size": 4.3, "mean_absolute_difference_in_changes_between_members_as_percent_of_their_mean_size": 7.9}}}, {"quantity": "C 1s binding energy from the clean face's vacuum level, in eV", "methods_and_checks": ["Plane-wave PAW DFT in VASP 6.6.1, as the difference of total energies with and without a core hole, corrected on a surface for the hole's periodic images. Each functional takes the same structure, which r²SCAN+rVV10 in our DFT code relaxed, mostly from a learned potential's proposal. Each element's binding energies are tied to one measured line, so the functionals' agreement on their size shows little, and it's their changes between members that test them. The runs have a frozen core, and on our test molecules r²SCAN's 2p shifts of Al, Si, P and S were on average 6 to 7% larger than all-electron PySCF's, by up to 0.6 eV, and some metals' were off by as large a share or more. A small shift whose initial- and final-state parts nearly cancel can be off by a larger one. A member with unlike atoms of an element gives the sort that its note names. Unless the quantity names an element, that atom can be of another element from one member to the next, as the one that binds comes first. Outside metals each face has its own zero, its vacuum level, so a change of binding energy between faces includes that of their potentials, and spectra wouldn't show it as it stands. Members can differ in their site and coverage, and their own records have the known errors."], "members": [{"member": "AlEt3", "note": "1s of C in AlEt3, bonded to 2 H, C and Al; its sort is unchecked against measurements", "r²SCAN": 287.84, "HSE06": 287.91, "PBEsol": 287.89}, {"member": "GaEt3", "note": "1s of C in GaEt3, bonded to 2 H, C and Ga; its sort is unchecked against measurements", "r²SCAN": 288.15, "HSE06": 288.22, "PBEsol": 288.21}, {"member": "InEt3", "note": "1s of C in InEt3, bonded to 2 H, C and In; its sort is unchecked against measurements", "r²SCAN": 288.11, "HSE06": 288.19, "PBEsol": 288.18}], "agreement": {"margin": 0.1, "all methods": {"on_each_member's_sign": {"agree": 3, "disagree": 0}, "on_each_pair's_order": {"agree": 2, "disagree": 0, "too_close_to_tell": 1}}, "HSE06 against r²SCAN": {"on_each_member's_sign": {"agree": 3, "disagree": 0}, "on_each_pair's_order": {"agree": 2, "disagree": 0, "too_close_to_tell": 1}, "mean_difference": 0.0733, "mean_absolute_difference_as_percent_of_the_mean_size": 0.0, "mean_absolute_difference_in_changes_between_members_as_percent_of_their_mean_size": 3.2}, "PBEsol against r²SCAN": {"on_each_member's_sign": {"agree": 3, "disagree": 0}, "on_each_pair's_order": {"agree": 2, "disagree": 0, "too_close_to_tell": 1}, "mean_difference": 0.06, "mean_absolute_difference_as_percent_of_the_mean_size": 0.0, "mean_absolute_difference_in_changes_between_members_as_percent_of_their_mean_size": 6.5}}}, {"quantity": "shift from the substrate's own line, of a surface atom that the species has changed, in eV", "methods_and_checks": ["Plane-wave PAW DFT in VASP 6.6.1, as the difference of total energies with and without a core hole, corrected on a surface for the hole's periodic images. Each functional takes the same structure, which r²SCAN+rVV10 in our DFT code relaxed, mostly from a learned potential's proposal. Each element's binding energies are tied to one measured line, so the functionals' agreement on their size shows little, and it's their changes between members that test them. The runs have a frozen core, and on our test molecules r²SCAN's 2p shifts of Al, Si, P and S were on average 6 to 7% larger than all-electron PySCF's, by up to 0.6 eV, and some metals' were off by as large a share or more. A small shift whose initial- and final-state parts nearly cancel can be off by a larger one. A member with unlike atoms of an element gives the sort that its note names. Unless the quantity names an element, that atom can be of another element from one member to the next, as the one that binds comes first. Outside metals each face has its own zero, its vacuum level, so a change of binding energy between faces includes that of their potentials, and spectra wouldn't show it as it stands. Members can differ in their site and coverage, and their own records have the known errors."], "members": [{"member": "AlEt3", "note": "1s of surface O bonded to H and Ga, and to Al of the species; its sort is unchecked against measurements", "r²SCAN": 2.49, "HSE06": 2.52, "PBEsol": 2.31}, {"member": "GaEt3", "note": "1s of surface O bonded to H and Ga, and to Ga of the species; its sort is unchecked against measurements", "r²SCAN": 2.13, "HSE06": 2.16, "PBEsol": 1.97}, {"member": "InEt3", "note": "1s of surface O bonded to H and Ga, and to In of the species; its sort is unchecked against measurements", "r²SCAN": 2.0, "HSE06": 2.02, "PBEsol": 1.84}], "agreement": {"margin": 0.1, "all methods": {"on_each_member's_sign": {"agree": 3, "disagree": 0}, "on_each_pair's_order": {"agree": 3, "disagree": 0}}, "HSE06 against r²SCAN": {"on_each_member's_sign": {"agree": 3, "disagree": 0}, "on_each_pair's_order": {"agree": 3, "disagree": 0}, "mean_difference": 0.0267, "mean_absolute_difference_as_percent_of_the_mean_size": 1.2, "mean_absolute_difference_in_changes_between_members_as_percent_of_their_mean_size": 2.0}, "PBEsol against r²SCAN": {"on_each_member's_sign": {"agree": 3, "disagree": 0}, "on_each_pair's_order": {"agree": 3, "disagree": 0}, "mean_difference": -0.167, "mean_absolute_difference_as_percent_of_the_mean_size": 7.6, "mean_absolute_difference_in_changes_between_members_as_percent_of_their_mean_size": 4.1}}}]}